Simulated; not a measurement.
{"formula": "Rh3Sn2S2", "space_group": "R-3m", "property": "surface energy and work function", "of": {"face": "(0 0 0 1)", "termination": "half a plane of Sn, with S at 0.61 Å beneath it as cut"}, "method": {"name": "r²SCAN on a slab", "program": "dft", "known_error": "In our r²SCAN tests, work functions were 0.2 eV too low on average and up to 0.7 (37 faces of 16 crystals), and five elements' mean surface energies within 21% of measurement; compounds' are untested."}, "notes": ["The surface stress is rough: in our test on one face of a metal, it went from 0.8 to 1.9 N/m with the mesh and the thickness.", "The cut leaves half of one plane on each side, and a face that ends in a whole plane can have very different values.", "The cut breaks 10.7 Rh–Sn (2.76 Å) and 7.1 Sn–S (2.82 Å) bonds per nm², for the two new faces together.", "The slab is bare and stoichiometric. A learned potential (PET-OMat) chose its cut and starting positions, from which r²SCAN relaxed it. A reconstruction may have been missed, and no other thickness was tried.", "The values leave out spin–orbit coupling."], "caution": "Some of these results are doubtful; see the notes after them.", "structure": {"cell": {"a": 5.692, "c": 13.306}, "sites": [["Rh", "9d", 0.5, 0, 0.5], ["Sn", "3a", 0, 0, 0], ["Sn", "3b", 0, 0, 0.5], ["S", "6c", 0, 0, 0.2877]], "relaxed_in": "r²SCAN", "starting_structure": "a calculated one from the Materials Project", "slab": {"atoms": 42, "thickness_A": 13.3, "surface_cell": {"a": 5.69, "b": 9.86, "gamma": 90.0}}}, "values": {"surface_energy_J_per_m2": 0.53, "work_function_eV": 4.76, "tensile_surface_stress_averaged_over_directions_N_per_m": 1.6, "outer_atoms_move_out_from_slab_middle_A": {"Sn": -0.02}}, "ground_state": {"method": "r²SCAN", "program": "dft", "energy_above_hull_meV_per_atom": 15, "magnetic_order": "ferromagnetic", "kind_of_order_is_decided_in_this_method": false}, "notes_on_the_results": {"notes": ["The slab loses the crystal's weak moments, of up to 0.15 μB, so its energy is counted from the crystal without them. A run can lose moments even where they would lower its energy, so a slab with moments may be lower.", "Another cut of this face gives 0.62 J/m², as the mean of its two sides.", "The remaining notes are on the crystal's structure and ground state.", "The magnetic order is undecided, since the lowest states are too close to rank with confidence. DFT often gives a metal weak moments that the real one lacks, so this one's may not be real."]}, "run_times": {"this_property": ["The learned potential PET-OMat, first guess at the structure, which DFT may not use (7 atoms): 10 s on 4 vCPUs (AMD EPYC).", "The learned potential PET-OMat, screening and relaxations of candidate slabs, 3 runs (at most 96 atoms): from 45 s (1 face) to 4.2 min (12 faces) on 16 vCPUs (AMD EPYC), summing to 5.9 min.", "r²SCAN relaxation in a fixed cell, 7 runs (spin-polarised, cell with vacuum): from 30 s (21 atoms, 49 k-points, 5 steps) to 3.5 min (42 atoms, 28 k-points, 6 steps) on 16 vCPUs (AMD EPYC), summing to 13 min.", "r²SCAN single point, 14 runs: from 30 s (14 atoms, 900 k-points) to 2.2 min (14 atoms, 900 k-points, spin-polarised) on 16 vCPUs (AMD EPYC), summing to 15 min.", "r²SCAN single point (7 atoms, 1,700 k-points): 58 s on 4 vCPUs (AMD EPYC).", "Together these used 9.1 vCPU-hours.", "These runs were for 4 cuts of its faces together."]}}